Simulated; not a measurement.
{"formula": "Sr2NiP2", "space_group": "C2/m", "property": "plasma frequency and Fermi velocity", "method": {"name": "r²SCAN", "program": "The DFT code and BoltzTraP2 26.3.1", "known_error": "In our tests on 28 metals, its plasma frequencies missed the measured ones by 13% in the median and were mostly too high, most of all in the magnets Fe and FeSn, at 1.7 and 2.6 times the measured."}, "notes": ["BoltzTraP2 interpolated the bands from 689 irreducible k-points. The sums over the Fermi surface are at 300 K, without spin–orbit coupling. The plasma frequency is Drude's, unscreened. All electrons are taken to have one mean free path λ, which isn't calculated. Correlations that make electrons heavier are left out."], "structure": {"cell": {"a": 11.196, "b": 3.943, "c": 10.629, "beta": 107.84}, "sites": [["Sr", "4i", 0.0887, 0, 0.4019], ["Sr", "4i", 0.3027, 0, 0.8627], ["Ni", "4i", 0.43, 0, 0.1757], ["P", "4i", 0.0374, 0, 0.9089], ["P", "4i", 0.3516, 0, 0.345]], "relaxed_in": "r²SCAN", "starting_structure": "a calculated one from the Alexandria database"}, "values": {"plasma_frequency_eV": 2.27, "rms_fermi_velocity_1e5_m_per_s": 3.3, "resistivity_times_mean_free_path_1e-16_ohm_m2": 35.3, "lowest_plasma_frequency_eV": 0.74, "highest_plasma_frequency_eV": 3.59, "resistivity_times_mean_free_path_along_best_axis_1e-16_ohm_m2": 16.1, "resistivity_times_mean_free_path_along_worst_axis_1e-16_ohm_m2": 237}, "ground_state": {"method": "r²SCAN", "program": "dft", "energy_above_hull_meV_per_atom": 68, "magnetic_order": "none"}, "notes_on_the_results": {"notes": ["The plasma frequency is 3.59 eV along b, 1.43 at 10° from a and 0.74 at 10° from the normal to the ab plane, with a root mean square of 2.27. On their own k-mesh, these sums have 0.41 states per eV and atom at the Fermi level.", "The resistivity times λ is 16.1 × 10⁻¹⁶ Ω m² along b, 53.6 at 6° from a and 237 at 6° from the normal to the ab plane, with a harmonic mean of 35.3."]}, "run_times": {"this_property": ["r²SCAN single point with band energies, 5 runs (10 atoms, 200 k-points): from 9 s (bands at 111 k-points) to 22 s (bands at 689 k-points) on 16 vCPUs (AMD EPYC), summing to 88 s.", "BoltzTraP2, band interpolation and Boltzmann transport, 3 runs (10 atoms, 4 bands): from 2 s (111 irreducible k-points) to 5 s (689 irreducible k-points) on 4 vCPUs (AMD EPYC), summing to 10 s.", "Together these used 24 vCPU-minutes."]}}